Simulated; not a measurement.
{"formula": "Hf2Cu", "space_group": "I4/mmm", "property": "relaxed structure and ground state", "method": {"name": "PBE", "program": "VASP 6.6.1", "in_general": "The crystal is relaxed with density functional theory in VASP, a plane-wave PAW code, using PBE, a GGA functional, with spin. DFT starts from a learned potential's guess (PET-MAD or PET-OMat) where that lies near the starting structure, and from the starting structure too where the guess goes far. A few collinear magnetic orders are tried wherever a moment survives, and the relaxation keeps the starting symmetry unless such an order lowers it. All this is at 0 K, for perfectly ordered crystals, without zero-point energy, spin–orbit coupling, a Hubbard U or long-range dispersion forces. VASP gives the energies, forces and stresses, and our own optimiser moves the atoms and the cell, with the stress corrected for the finite cutoff."}, "structure": {"cell": {"a": 3.18, "c": 11.172}, "sites": [["Hf", "4e", 0, 0, 0.3435], ["Cu", "2a", 0, 0, 0]], "relaxed_in": "PBE", "starting_structure": "a measured one from the Crystallography Open Database", "before_relaxation": {"space_group": "I4/mmm", "cell": {"a": 3.17, "c": 11.133}, "sites": [["Hf", "4e", 0, 0, 0.34], ["Cu", "2a", 0, 0, 0]]}}, "values": {"volume_Å3_per_atom": 18.83, "density_g_per_cm3": 12.36, "formation_energy_eV_per_atom": -0.163, "band_gap_eV": 0.0, "magnetic_order": "none"}, "measured": ["Measured at an unlisted temperature: a = 3.170 Å and c = 11.133 Å (Transactions of the Metallurgical Society of AIME 224, 195, 1962; COD 1524980). The relaxed volume is 1.0% larger. In the measured cell, the relaxed fractional coordinates put every atom within 0.04 Å of its measured place."], "notes_on_the_results": {"notes": ["Relaxed Hf₂Cu: space group I4/mmm, 3 atoms in the primitive cell, 18.83 Å³ per atom, 12.36 g/cm³", "Neighbours: Hf has 4 Cu at 2.85 Å and 9 Hf (4 at 3.07, 4 at 3.18 and 1 at 3.50 Å). Cu has 8 Hf at 2.85 Å and 4 Cu at 3.18 Å [distorted cuboctahedron].", "Formation energy: −0.163 eV per atom, from hcp Hf (space group P6_3/mmc) and fcc Cu (space group Fm-3m).", "Magnetism: no moments. No lower state came from starting with parallel spins.", "Band gap (PBE): none, so it is a metal. The density of states at the Fermi level, averaged over about 0.1 eV, is 0.47 per eV per atom."]}, "run_times": {"this_calculation": ["VASP, PBE single point, 3 runs (3 atoms, light settings): from 8 s (400 k-points) to 20 s (400 k-points, spin-polarised) on 16 vCPUs, summing to 42 s.", "The learned potential PET-OMat, finite-difference Hessian to precondition DFT's relaxation, 2 runs (3 atoms): 12 to 15 s each on 4 vCPUs (Intel Xeon).", "VASP, PBE relaxation, 2 runs (3 atoms): 29 s (400 k-points, 3 steps) and 35 s (1,944 k-points, 2 steps) on 16 vCPUs.", "VASP, PBE single point with band energies (3 atoms, 800 k-points, bands at 184 k-points): 23 s on 16 vCPUs (AMD EPYC).", "Together these used 36 vCPU-minutes."]}}